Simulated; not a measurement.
{"formula": "Zr2Pd9Zn", "space_group": "P4/mmm", "property": "Bader charges", "method": {"name": "r²SCAN, with Bader's analysis of the density", "program": "our DFT code", "known_error": "In our tests on over 100 crystals, our DFT code's and VASP's mean charges of an element differed by 0.01 e in the median, and by about 0.3 e at most, in perchlorates, where our DFT code's match a calculation with all the electrons."}, "notes": ["Sites are numbered by element in the order of the structure's list, and are given only where an element's atoms differ by 0.05 e or more.", "A Bader charge is not an oxidation state: in a salt it's usually smaller, and in an alloy it also counts how the atoms share the space.", "Our own script averages the atoms' charges, and gives any maximum of the density on a bond between two like atoms of a non-metal or metalloid to those atoms.", "Electrons between the atoms, as in an electride, count as an atom's unless the density has a maximum there."], "structure": {"cell": {"a": 3.987, "c": 11.738}, "sites": [["Zr", "2g", 0, 0, 0.3248], ["Pd", "1c", 0.5, 0.5, 0], ["Pd", "2e", 0, 0.5, 0.5], ["Pd", "2h", 0.5, 0.5, 0.3321], ["Pd", "4i", 0, 0.5, 0.1626], ["Zn", "1a", 0, 0, 0]], "relaxed_in": "r²SCAN", "starting_structure": "a calculated one from the Alexandria database"}, "values": {"mean_charges_e": {"Zr": 1.82, "Pd": -0.46, "Zn": 0.52}, "charges_of_unlike_sites_e": {"Pd1": -0.24, "Pd2": -0.56, "Pd3": -0.56, "Pd4": -0.42}, "mean_basin_volumes_Å3": {"Zr": 12.3, "Pd": 16.7, "Zn": 11.8}}, "ground_state": {"method": "r²SCAN", "program": "our DFT code", "energy_above_hull_meV_per_atom": 2, "magnetic_order": "none"}, "run_times": {"this_property": ["Our DFT code, r²SCAN single point with Bader charges (12 atoms, 486 k-points): 31 s on 4 vCPUs (AMD EPYC)."]}}